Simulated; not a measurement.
{"formula": "FeSiO3", "space_group": "Pbca", "property": "relaxed structure and ground state", "method": {"name": "PBEsol", "program": "dft", "in_general": "The crystal is relaxed with density functional theory in a plane-wave PAW code, using PBEsol, a GGA functional, with spin. DFT starts from a learned potential's guess (PET-MAD or PET-OMat) where that lies near the starting structure, and from the starting structure too where the guess goes far. A few collinear magnetic orders are tried wherever a moment survives, and the relaxation keeps the starting symmetry unless such an order lowers it. All this is at 0 K, for perfectly ordered crystals, without zero-point energy, spin–orbit coupling, a Hubbard U or long-range dispersion forces.", "caveats": ["The ground state's runs didn't search the filling of the open d or f shell, so a state of lower energy, perhaps with a gap, may have been missed."]}, "structure": {"cell": {"a": 5.287, "b": 18.973, "c": 8.747}, "sites": [["Fe", "8c", 0.0842, 0.125, 0.1744], ["Fe", "8c", 0.089, 0.1229, 0.4569], ["Si", "8c", 0.0994, 0.7201, 0.6593], ["Si", "8c", 0.212, 0.0331, 0.8378], ["O", "8c", 0.1098, 0.6933, 0.1609], ["O", "8c", 0.1231, 0.6847, 0.4913], ["O", "8c", 0.0742, 0.5573, 0.7116], ["O", "8c", 0.1591, 0.193, 0.7593], ["O", "8c", 0.215, 0.5693, 0.9997], ["O", "8c", 0.2111, 0.5536, 0.3388]], "relaxed_in": "PBEsol", "starting_structure": "a measured one from the Crystallography Open Database", "before_relaxation": {"space_group": "Pbca", "cell": {"a": 5.239, "b": 18.417, "c": 9.073}, "sites": [["Fe", "8c", 0.1259, 0.1242, 0.1539], ["Fe", "8c", 0.1338, 0.1223, 0.5145], ["Si", "8c", 0.0486, 0.7276, 0.661], ["Si", "8c", 0.211, 0.0268, 0.8346], ["O", "8c", 0.039, 0.6847, 0.166], ["O", "8c", 0.06, 0.6881, 0.5039], ["O", "8c", 0.084, 0.5523, 0.7027], ["O", "8c", 0.182, 0.1977, 0.736], ["O", "8c", 0.193, 0.567, 0.9804], ["O", "8c", 0.215, 0.5611, 0.3374]]}}, "values": {"volume_Å3_per_atom": 10.97, "density_g_per_cm3": 3.99, "formation_energy_eV_per_atom": -2.038, "band_gap_eV": 0.0, "magnetic_order": "antiferromagnetic", "net_spin_moment_μB_per_formula_unit": 0.0, "largest_atomic_spin_moment_μB": 3.35}, "measured": ["Measured at an unlisted temperature: a = 5.239 Å, b = 18.417 Å and c = 9.073 Å (Hugh-Jones et al., Physics and Chemistry of Minerals, 1997; COD 9006422). That crystal was made under high pressure. The relaxed volume is 0.2% larger. In the measured cell, the relaxed fractional coordinates put the farthest atom 0.57 Å from its measured place."], "notes_on_the_results": {"notes": ["Relaxed FeSiO₃: space group Pbca, 80 atoms in the primitive cell, 10.97 Å³ per atom, 3.99 g/cm³", "Neighbours: Fe1 has 6 O at 2.07 to 2.25 Å and 1 Fe at 2.47 Å [FeO₆ octahedron, angles 83 to 99°]. Fe2 has 4 O (2 at 1.94, 1 at 1.98 and 1 at 1.99 Å) and 1 Fe at 2.47 Å [FeO₄, with angles of 91 to 159°]. Si1 and Si2 have 4 O at 1.62 to 1.65 Å [SiO₄ tetrahedron, angles 106 to 115°]. O1 and O6 have 1 Si at 1.64 to 1.65 Å and 3 Fe at 1.98 to 2.25 Å. O2 and O5 have 1 Si at 1.62 Å and 2 Fe at 1.94 to 2.14 Å. O3 and O4 have 2 Si at 1.62 to 1.65 Å (137 to 143° apart). The shortest Fe–Si distance is 3.04 Å and Si–Si 3.06 Å.", "DFT ends in this structure from a learned potential's guess, which lay near the starting structure.", "Formation energy: −2.038 eV per atom, from hcp Fe (space group P6_3/mmc, antiferromagnetic in PBEsol, unlike the real metal; PBEsol puts this form 37 meV per atom lower than bcc Fe), Si (space group Fd-3m) and O₂ molecules.", "Magnetism: undecided, since the lowest states are too close to rank with confidence. One has a net moment of 2.0 μB per formula unit, and the results here are for another, which is antiferromagnetic, with no net moment. Spins are parallel out to 4.48 Å, and opposed in all of the Fe2–Fe2 pairs at 4.82 Å and in all of the Fe1–Fe2 pairs at 5.15 Å. The spins form alternating (010) layers, 4.8 Å apart. The moments within atomic spheres, whose radii are about 0.4 of each atom's shortest bond and so grow with it, are Fe1 ±3.35, Fe2 ±3.23, O1 ±0.14, O2 ±0.11, O5 ±0.10, O6 ±0.14 μB.", "This is the lowest state found from 84 collinear starts. On the structure relaxed from parallel spins, rougher runs with fewer k-points give the states these energies in meV per Fe, by the share of pairs that are opposed: this order (none of Fe1–Fe2 at 2.47 Å, none at 2.86 Å, all of Fe2–Fe2 at 4.82 Å and all of Fe1–Fe2 at 5.15 Å), −3.9; none of Fe1–Fe2 at 2.47 Å, none at 2.86 Å, all of Fe2–Fe2 at 4.82 Å and none of Fe1–Fe2 at 5.15 Å, −2.1; none of Fe1–Fe2 at 2.47 Å, none at 2.86 Å, half of Fe2–Fe2 at 4.82 Å and half of Fe1–Fe2 at 5.15 Å, −2.0; parallel, 0; all of Fe1–Fe2 at 2.47 Å, all at 2.86 Å, none of Fe2–Fe2 at 4.82 Å and all of Fe1–Fe2 at 5.15 Å, +335. With the full k-points, and relaxed only where that promised a gain, this state lies 3.5 meV per Fe below parallel spins. Relaxing this order promised next to no gain, so its structure is the one to which the parallel start relaxed. The list leaves out further states, from −1.9 up.", "Band gap (PBEsol): none, or under 0.05 eV, as the valence and conduction bands touch or nearly do. They are at most 0.01 eV apart, and the search goes no further. The density of states at the Fermi level, averaged over about 0.1 eV, is 0.12 per eV per atom."]}, "run_times": {"this_calculation": ["The learned potential PET-OMat, first guess at the structure, which DFT may not use (80 atoms): 17 s on 4 vCPUs (AMD EPYC).", "PBEsol single point, 91 runs: from 14 s (80 atoms, 24 k-points, light settings) to 6.9 min (160 atoms, 60 k-points, spin-polarised) on 16 vCPUs, summing to 1.7 h.", "PBEsol relaxation, 2 runs (spin-polarised): 2.2 min (80 atoms, 40 k-points, 10 steps) and 2.9 min (160 atoms, 12 k-points, 7 steps) on 16 vCPUs (AMD EPYC).", "PBEsol single point with band energies, 3 runs (80 atoms, 120 k-points, spin-polarised): from 4.8 min (bands at 22 k-points) to 8.3 min (bands at 23 k-points) on 16 vCPUs, summing to 20 min.", "Together these used 33 vCPU-hours."]}}